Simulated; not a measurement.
{"formula": "Ba3Ag4Al7", "space_group": "C2/m", "property": "relaxed structure and formation energy", "method": {"name": "r²SCAN", "program": "dft", "known_error": "On alloys and other crystals with few anions or none in our tests, it missed measured formation enthalpies by 0.05 eV per atom and volumes by 1.5% on average. Its competing phases and elements may have used any of our builds. Put on one zero, their energies agreed within 0.13 meV per atom in nine of ten, but about one magnetic run in fifty ended in another state."}, "notes": ["DFT took every step of the relaxation. No distortion of lower symmetry was looked for, except any that an order of spins or orbitals brings, so the crystal may be unstable against one.", "The hull is built from a list of measured and predicted phases of these elements, in the same method. Most of those were relaxed by a learned potential and then loosely by DFT, which in a few left the potential's cell as it was.", "In our tests the cohesive energies of 22 transition metals missed by 0.4 eV per atom on average, and a compound carries its elements' errors in proportion.", "The states at the Fermi level are averaged over about 0.1 eV.", "A label such as Ba1 counts that element's sites, in the structure's order.", "The formation energy is relative to bcc Ba, fcc Ag and fcc Al.", "Our list of phases has no other structure of this formula, so none was compared."], "caution": "Some of these results are doubtful; see the notes after them.", "structure": {"cell": {"a": 17.414, "b": 4.439, "c": 10.864, "beta": 124.62}, "sites": [["Ba", "2a", 0, 0, 0], ["Ba", "4i", 0.2914, 0, 0.3302], ["Ag", "4i", 0.1217, 0, 0.8295], ["Ag", "4i", 0.3721, 0, 0.7187], ["Al", "2c", 0, 0, 0.5], ["Al", "4i", 0.088, 0, 0.3691], ["Al", "4i", 0.3074, 0, 0.9972], ["Al", "4i", 0.5231, 0, 0.709]], "relaxed_in": "r²SCAN", "before_relaxation": {"source": "a guess, made by putting other elements into a known structure and scaling its cell", "space_group": "C2/m", "cell": {"a": 16.786, "b": 4.644, "c": 10.137, "beta": 125.12}, "sites": [["Ba", "2a", 0, 0, 0], ["Ba", "4i", 0.3039, 0, 0.3071], ["Ag", "4i", 0.1236, 0, 0.8424], ["Ag", "4i", 0.3392, 0, 0.7121], ["Al", "2c", 0, 0, 0.5], ["Al", "4i", 0.1378, 0, 0.4167], ["Al", "4i", 0.3261, 0, 0.9778], ["Al", "4i", 0.4988, 0, 0.6952]]}}, "values": {"formation_energy_eV_per_atom": -0.206, "energy_above_hull_meV_per_atom": 96, "cohesive_energy_eV_per_atom": 3.26, "band_gap_eV": 0.0, "states_at_fermi_level_per_eV_per_atom": 0.39, "unenhanced_sommerfeld_coefficient_mJ_per_K2_per_mol_of_atoms": 0.91, "density_g_per_cm3": 4.96, "volume_Å3_per_atom": 24.68, "magnetic_order": "none", "dimensions_of_bonding": 3, "is_polar": false, "nearest_neighbours_Å": {"Al–Al": 2.62, "Ag–Al": 2.65, "Ba–Al": 3.38, "Ba–Ag": 3.39}, "neighbours": {"Ba1": "10 Al (2 at 3.38, 4 at 4.01 and 4 at 4.07 Å) and 6 Ag (4 at 3.39 and 2 at 3.52 Å)", "Ba2": "5 Ag (2 at 3.41, 1 at 3.61 and 2 at 3.63 Å) and 10 Al at 3.49 to 3.80 Å", "Ag1": "7 Al at 2.65 to 3.01 Å and 3 Ba (1 at 3.52 and 2 at 3.63 Å)", "Ag2": "3 Al (2 at 2.66 and 1 at 2.69 Å) and 5 Ba (2 at 3.39, 2 at 3.41 and 1 at 3.61 Å)", "Al1": "6 Al (2 at 2.62 and 4 at 3.03 Å, the nearest two 180° apart), 2 Ag at 2.95 Å and 4 Ba at 3.73 Å", "Al2": "3 Al (1 at 2.62 and 2 at 2.74 Å), 3 Ag (2 at 2.66 and 1 at 3.01 Å) and 4 Ba (1 at 3.38, 2 at 3.49 and 1 at 3.80 Å)", "Al3": "3 Ag (1 at 2.66 and 2 at 2.71 Å), 3 Al (1 at 2.86 and 2 at 3.01 Å) and 5 Ba (2 at 3.69, 1 at 3.78 and 2 at 4.01 Å) [1 more Ag at 3.78 Å]", "Al4": "3 Ag (2 at 2.65 and 1 at 2.69 Å), 5 Al (2 at 2.74, 1 at 2.86 and 2 at 3.03 Å) and 2 Ba at 3.49 and 3.79 Å"}, "lowest_mixture_of_other_formulas": [{"formula": "Ba2Ag5Al5", "space_group": "Amm2", "share_of_atoms": 0.686, "formation_energy_eV_per_atom": -0.306, "structure_is_from": "the Materials Project"}, {"formula": "Ba21Al40", "space_group": "P31m", "share_of_atoms": 0.258, "formation_energy_eV_per_atom": -0.298, "structure_is_from": "the Materials Project"}, {"formula": "BaAl4", "space_group": "I4/mmm", "share_of_atoms": 0.057, "formation_energy_eV_per_atom": -0.28, "structure_is_from": "the Materials Project"}], "energy_above_that_mixture_meV_per_atom": 96, "lower_form_from_a_second_start": {"space_group": "C2/m", "cell": {"a": 17.244, "b": 4.471, "c": 11.499, "beta": 129.7}, "sites": [["Ba", "2a", 0, 0, 0], ["Ba", "4i", 0.2868, 0, 0.2927], ["Ag", "4i", 0.1132, 0, 0.8249], ["Ag", "4i", 0.3179, 0, 0.6117], ["Al", "2c", 0, 0, 0.5], ["Al", "4i", 0.1091, 0, 0.4052], ["Al", "4i", 0.3152, 0, 1.0071], ["Al", "4i", 0.5055, 0, 0.6939]]}}, "notes_on_the_results": {"notes": ["The crystal's relaxation moved far from the starting structure.", "Started from a learned potential's guess instead, DFT relaxes the crystal into another form, with space group C2/m and 24.36 Å³ per atom, which is 10 meV per atom lower, and which the energy above the hull doesn't count.", "Neighbours in that form: Ba1 has 6 Ag (2 at 3.59 and 4 at 4.11 Å), 10 Al (2 at 3.75, 4 at 3.94 and 4 at 4.22 Å) and 4 Ba (2 at 3.81 and 2 at 4.47 Å). Ba2 has 5 Ag (1 at 3.35, 2 at 3.46 and 2 at 3.57 Å), 9 Al at 3.49 to 3.64 Å and 1 Ba at 3.81 Å. Ag1 has 7 Al at 2.67 to 2.96 Å and 3 Ba (2 at 3.57 and 1 at 3.59 Å). Ag2 has 4 Al (2 at 2.63, 1 at 2.73 and 1 at 2.77 Å), 2 Ag at 3.07 Å and 5 Ba (1 at 3.35, 2 at 3.46 and 2 at 4.11 Å). Al1 has 6 Al (2 at 2.71 and 4 at 3.12 Å), 2 Ag at 2.91 Å and 4 Ba at 3.61 Å. Al2 has 4 Ag (2 at 2.63, 1 at 2.77 and 1 at 2.96 Å), 3 Al at 2.71 Å and 3 Ba (2 at 3.51 and 1 at 3.75 Å). Al3 has 3 Ag at 2.68 Å, 3 Al (1 at 2.79 and 2 at 3.10 Å) and 5 Ba (2 at 3.50, 1 at 3.62 and 2 at 3.94 Å). Al4 has 3 Ag (2 at 2.67 and 1 at 2.73 Å), 5 Al (2 at 2.71, 1 at 2.79 and 2 at 3.12 Å) and 2 Ba at 3.49 and 3.64 Å.", "The other values and the later notes are of the crystal, and not of that form.", "No moments survive from a start with parallel spins."]}, "run_times": {"relaxation_and_ground_state": ["The learned potential PET-MAD, first guess at the structure, which DFT may not use (14 atoms): 12 s on 4 vCPUs (AMD EPYC).", "r²SCAN single point, 4 runs (14 atoms): from 13 s (96 k-points, light settings) to 24 s (30 k-points, spin-polarised) on 4 vCPUs (AMD EPYC), summing to 67 s.", "r²SCAN single point, 4 runs (14 atoms): from 8 s (96 k-points, spin-polarised, light settings) to 14 s (288 k-points) on 16 vCPUs (AMD EPYC), summing to 43 s.", "r²SCAN relaxation, 5 runs (14 atoms): from 6 s (48 k-points, 2 steps) to 18 s (288 k-points, 4 steps) on 16 vCPUs (AMD EPYC), summing to 72 s.", "r²SCAN single point with band energies (14 atoms, 135 k-points, bands at 182 k-points): 16 s on 16 vCPUs (AMD EPYC).", "Together these used 40 vCPU-minutes."]}}